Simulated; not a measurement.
{"subject": "A step of wet etching: the Ge–H bond of GeH(GeH₃)(OH)–H, attacked in water by HF, with 3 further water molecules", "context": "The cluster is a free molecule that stands for one site of germanium, with no lattice to hold it. The etchant is met in dilute HF. Clusters and etchants are crossed systematically, so this needn't be a workable etch, and one step's rate isn't a film's etch rate.", "cluster_smiles": "[OH][GeH:1]([GeH3])[H:2]", "etchant_smiles": "[FH:3]", "numbered_atoms": "1 is the centre, 2 leaves it, and 3 or an atom like it attacks. Protons on N, O, S and halogens are free to move, so the names are of the starting forms.", "total_charge": 0, "method": {"search": "A learned potential (OrbMol-v2), with a correction for the solvent that we fitted to DFT, searched at random for the complexes, intermediates and saddles, with protons passing directly or by way of the other molecules. It kept only paths on which the named etchant breaks the named bond, though a water may bind the centre too, and which leave the cluster's other bonds whole. So an attack by another of the molecules, on another bond or on a capping group may be faster. Most of that search ran on a quicker network that we taught to copy the potential, which then refined the lowest. All structures are closed shells, so no path by way of radicals, or of the solid's own electrons and holes, was searched.", "structures_and_vibrations": "B3LYP-D4 in PySCF, in a C-PCM continuum of water with SMD's radii (but at least 2 Å for metals), then converged the lowest candidates, followed each saddle downhill to both its ends by relaxations in short steps, and gave the vibrations, by differences of its forces. Its basis is def2-SVP on H to F, and def2-TZVP on heavier atoms without the main groups' f functions, with diffuse functions on N, chalcogens and halogens. Every structure, vibration and energy here is from DFT or beyond. ", "energies": "Final energies are single points by PySCF, in the def2-TZVPD basis with density fitting, in SMD's continuum of water at 25 °C, with SMD18's radii for Br and I and at least 2 Å for each metal. Elements past Kr have def2's scalar-relativistic core potentials, and there is no other relativity, no spin–orbit coupling and no counterpoise correction. The second continuum is C-PCM, with 1.2 times the van der Waals radii (1.32 Å for H, and at least 2.4 Å for metals) and no surface tensions. The values in a vacuum are on the same structures. There most ions with two or more negative charges don't bind their last electrons, which only the basis holds in. CCSD(T) is a composite estimate of its basis limit in a vacuum, with ωB97M-V's solvation energy added: Hartree–Fock in quadruple zeta, MP2's correlation extrapolated from triple and quadruple zeta (both by PySCF), and Psi4's DLPNO-CCSD(T) less its local MP2 in triple zeta, with its normal cut-offs, but for a tight one on pairs and looser ones on triples. The bases are jun-cc-pV(n+d)Z for H, B to F and Al to Cl, cc-pwCVnZ for the d block, and aug-cc-pwCVnZ less its highest diffuse shell for the heavier p block, with core potentials from Cu on. The d block's outer cores and the heavier p block's d shells are correlated, and other cores are frozen. On 14 small reactions of ours, the local approximation was 0.014 eV (0.6% of their mean size) from canonical CCSD(T) on average, and at most 0.04 eV (3%), and bound every complex a little too weakly.", "charges_and_bond_orders": "Charges, Wiberg's bond orders (both in intrinsic atomic orbitals) and frontier levels are ωB97M-V's in SMD. Atoms are numbered by their lines in that point's own structure, and angles are in degrees.", "free_energies": "A free energy adds to each method's energy the zero-point and thermal terms of a rigid rotor and harmonic oscillator, with Grimme's free-rotor entropy for soft modes, at 1 mol/L. Each state is the lowest arrangement that was found for it, with no symmetry number or entropy of conformers, so values are for one bond. Changes of conformer and of hydrogen bonds, the moves of protons away from an intermediate's centre or within the reactants' and products' complexes, and a metal's uptake of water are all taken to be fast.", "barriers_and_rates": "The barrier is the largest rise in free energy along the path, from the separate reactants, their complex, or any intermediate that is reached before that rise's top. B3LYP-D4, with estimated thermal terms, judges which minima off the path are so reached. But where such a minimum seemed deep enough to raise the barrier, and its way in lay within about 30 kJ/mol of that top, ωB97M-V at 25 °C settles it for all methods. Every method's barrier is along the path that is lowest by ωB97M-V, which needn't be its own lowest. Rates are Eyring's, with no tunnelling or recrossing. The continuum is that of pure water at 25 °C at every temperature, which is a rough stand-in for a hot or concentrated bath, and its own entropy is counted in the energy. Bringing molecules together costs a gas's entropy here, so a barrier from the separate reactants probably grows too fast with temperature, by roughly 15 kJ/mol in 100 K, and these rates give no reliable activation energy."}, "known_errors": "These calculations missed their check against measurements, in every method. On 31 measured rates of molecules in water, ωB97M-V's barriers are 13 kJ/mol (17%) off on average, which is over a hundredfold in rate. It orders 49 of 53 clearly different pairs of molecules' rates rightly, but its differences are about as far off as the measured ones are large. Against 19 etch rates of Si, Ge and their compounds, each taken as one site's barrier, it's 27 kJ/mol (30%) off, and orders only 16 of 21 clear pairs rightly, so it doesn't predict selectivities. Its 22 activation energies are 30 kJ/mol (51%) too low on average. No molecule tested an oxidation, fluoride's attack on Si, or any bond of Si or Ge but Si–O, and nothing tested HfO₂, ZrO₂, a low-k film or any III–V compound but AlN. For bonds of Ge, ωB97M-V rightly makes SiGe slower than Si in TMAH, but with a barrier 40 kJ/mol (46%) too high. That of Ge in H₂O₂ is 57 (83%) too high, which wrongly makes it slower than Si there, though it really etches far faster. In our own tests, three new searches in place of the one, with an earlier and less thorough way of following them up, moved 102 barriers by 4 kJ/mol (6%) on average, 13 of them by over 10, and by at most 26. Converging and vibrating the structures again in a triple-zeta basis on every atom moved 21 smaller cases' barriers by 1.2 kJ/mol (1.4%) on average, and by at most 4. The forces leave out the grid's response. Adding it, on a finer grid, moved 34 structures' free energies by 0.3 kJ/mol on average (0.4% of a typical barrier), and by at most 3.", "separate_reactants": {"about": "The zero of every level is the cluster alone at 1 mol/L, and the etchant together with its waters at 1 mol/L, each in the continuum.", "cluster": {"centre": "Ge2", "centre's_charge": 0.71, "centre's_neighbours": [{"atoms": "Ge2–H5", "group": "H, which leaves", "length_ang": 1.545, "bond_order": 0.93, "charge": -0.11}, {"atoms": "Ge2–O1", "group": "OH", "length_ang": 1.837, "bond_order": 0.73, "charge": -0.9, "hydrogen_bonds_accepted": 0, "angle_from_the_leaving_atom": 107}, {"atoms": "Ge2–Ge3", "group": "GeH₃", "length_ang": 2.438, "bond_order": 0.96, "charge": 0.25, "angle_from_the_leaving_atom": 113}, {"atoms": "Ge2–H6", "group": "H", "length_ang": 1.539, "bond_order": 0.95, "charge": -0.1, "angle_from_the_leaving_atom": 110}], "highest_filled_eV": -9.608, "lowest_empty_eV": 1.107}, "etchant_with_its_waters": {"molecules": "HF + 3 H₂O", "highest_filled_eV": -11.694}}, "mechanism": "direct: no adduct of the new group was found to lie on the path", "lowest_path_found": [{"point": "the reactants' complex", "molecules": "Ge₂H₆O + HF + 3 H₂O", "free_energy_at_25_C_kJ_per_mol": {"ωB97M-V": 19.3, "PBE0-D3(BJ)": 14.4, "r²SCAN-D4": 15.5, "LC-ωPBE-D3(BJ)": 17.9, "ωB97M-V in C-PCM": 22.7}, "energy_without_thermal_terms_by_ωB97M-V_kJ_per_mol": -33.0, "centre": "Ge2", "centre's_charge": 0.69, "centre's_neighbours": [{"atoms": "Ge2–H4", "group": "H, which leaves", "length_ang": 1.537, "bond_order": 0.95, "charge": -0.08}, {"atoms": "Ge2–O1", "group": "OH", "length_ang": 1.859, "bond_order": 0.68, "charge": -0.79, "hydrogen_bonds_accepted": 1, "angle_from_the_leaving_atom": 102}, {"atoms": "Ge2–Ge3", "group": "GeH₃", "length_ang": 2.437, "bond_order": 0.97, "charge": 0.26, "angle_from_the_leaving_atom": 115}, {"atoms": "Ge2–H10", "group": "H", "length_ang": 1.539, "bond_order": 0.95, "charge": -0.09, "angle_from_the_leaving_atom": 111}]}, {"point": "saddle 1", "what": "Between the two ends of its descents, Ge2–F5 forms, Ge2–H4 breaks, H14 moves from F5 to O1, H15 moves from O6 to H4, H16 moves from O8 to O6 and H20 moves from O1 to O8.", "unstable_mode_per_cm": "1047i", "that_mode_mostly_changes": ["O6–H15", "H4–H15"], "free_energy_at_25_C_kJ_per_mol": {"ωB97M-V": 124.6, "PBE0-D3(BJ)": 116.6, "r²SCAN-D4": 103.3, "LC-ωPBE-D3(BJ)": 127.5, "ωB97M-V in C-PCM": 126.0}, "energy_without_thermal_terms_by_ωB97M-V_kJ_per_mol": 82.6, "centre": "Ge2", "centre's_charge": 0.94, "centre's_neighbours": [{"atoms": "Ge2–H4", "group": "H, which leaves", "length_ang": 1.834, "bond_order": 0.4, "charge": -0.25}, {"atoms": "Ge2–O1", "group": "OH", "length_ang": 1.848, "bond_order": 0.68, "charge": -0.85, "hydrogen_bonds_accepted": 1, "angle_from_the_leaving_atom": 85}, {"atoms": "Ge2–Ge3", "group": "GeH₃", "length_ang": 2.437, "bond_order": 0.94, "charge": 0.26, "angle_from_the_leaving_atom": 92}, {"atoms": "Ge2–F5", "group": "F", "length_ang": 1.926, "bond_order": 0.42, "charge": -0.69, "hydrogen_bonds_accepted": 0, "angle_from_the_leaving_atom": 172}, {"atoms": "Ge2–H10", "group": "H", "length_ang": 1.541, "bond_order": 0.9, "charge": -0.11, "angle_from_the_leaving_atom": 87}], "other_changing_bonds": [{"atoms": "H4–H15", "length_ang": 1.013, "bond_order": 0.39}, {"atoms": "O6–H15", "length_ang": 1.227, "bond_order": 0.42}]}, {"point": "the products' complex", "molecules": "Ge₂H₅OF + H₂ + 3 H₂O", "free_energy_at_25_C_kJ_per_mol": {"ωB97M-V": -14.1, "PBE0-D3(BJ)": -4.3, "r²SCAN-D4": -14.9, "LC-ωPBE-D3(BJ)": -7.7, "ωB97M-V in C-PCM": -11.3}, "energy_without_thermal_terms_by_ωB97M-V_kJ_per_mol": -41.4, "centre": "Ge2", "centre's_charge": 1.09, "centre's_neighbours": [{"atoms": "Ge2–H4", "group": "H₂, which leaves", "length_ang": 4.677, "bond_order": 0, "charge": 0.0}, {"atoms": "Ge2–O1", "group": "OH", "length_ang": 1.789, "bond_order": 0.83, "charge": -0.89, "hydrogen_bonds_accepted": 0}, {"atoms": "Ge2–Ge3", "group": "GeH₃", "length_ang": 2.44, "bond_order": 0.94, "charge": 0.27}, {"atoms": "Ge2–F5", "group": "F", "length_ang": 1.833, "bond_order": 0.54, "charge": -0.59, "hydrogen_bonds_accepted": 1}, {"atoms": "Ge2–H10", "group": "H", "length_ang": 1.535, "bond_order": 0.92, "charge": -0.09}]}], "barrier": {"at_25_C_kJ_per_mol": {"ωB97M-V": 124.6, "PBE0-D3(BJ)": 116.6, "r²SCAN-D4": 103.3, "LC-ωPBE-D3(BJ)": 127.5, "ωB97M-V in C-PCM": 126.0}, "range_over_the_methods_kJ_per_mol": 24.2, "that_range_as_percent_of_ωB97M-V's_barrier": 19, "by_ωB97M-V_it_runs": "from the separate reactants to saddle 1", "its_parts_by_ωB97M-V_kJ_per_mol": {"energy_in_a_vacuum": 92.3, "the_continuum": -9.7, "zero_point_energy": -4.9, "thermal_enthalpy": 1.9, "minus_T_times_entropy": 45.0}, "the_same_rise_by_the_structures'_B3LYP-D4_kJ_per_mol": 122.5}, "rates": [{"celsius": 25, "barrier_by_ωB97M-V_kJ_per_mol": 124.6, "log10_of_the_rate_per_second_with_1_mol_per_L_of_etchant": {"ωB97M-V": -9.0, "PBE0-D3(BJ)": -7.6, "r²SCAN-D4": -5.3, "LC-ωPBE-D3(BJ)": -9.5, "ωB97M-V in C-PCM": -9.3}, "log10_of_the_dilute_rate_constant_from_the_separate_reactants_by_ωB97M-V_L_per_mol_s": -9.0}, {"celsius": 80, "barrier_by_ωB97M-V_kJ_per_mol": 133.8, "log10_of_the_rate_per_second_with_1_mol_per_L_of_etchant": {"ωB97M-V": -6.9, "PBE0-D3(BJ)": -5.7, "r²SCAN-D4": -3.8, "LC-ωPBE-D3(BJ)": -7.4, "ωB97M-V in C-PCM": -7.1}}], "other_minima": [{"point": "intermediate 1", "what": "an adduct", "molecules": "Ge₂H₇OF + 3 H₂O", "free_energy_at_25_C_kJ_per_mol": {"ωB97M-V": 6.3, "PBE0-D3(BJ)": 14.6, "r²SCAN-D4": 11.1, "LC-ωPBE-D3(BJ)": 11.3, "ωB97M-V in C-PCM": 5.4}, "energy_without_thermal_terms_by_ωB97M-V_kJ_per_mol": -48.6, "centre": "Ge2", "centre's_charge": 0.71, "centre's_neighbours": [{"atoms": "Ge2–H4", "group": "H, which leaves", "length_ang": 1.534, "bond_order": 0.94, "charge": -0.09}, {"atoms": "Ge2–O1", "group": "OH₂", "length_ang": 2.429, "bond_order": 0.2, "charge": -0.75, "hydrogen_bonds_accepted": 0, "angle_from_the_leaving_atom": 85}, {"atoms": "Ge2–Ge3", "group": "GeH₃", "length_ang": 2.433, "bond_order": 0.97, "charge": 0.27, "angle_from_the_leaving_atom": 119}, {"atoms": "Ge2–F5", "group": "F", "length_ang": 1.903, "bond_order": 0.46, "charge": -0.63, "hydrogen_bonds_accepted": 1, "angle_from_the_leaving_atom": 97}, {"atoms": "Ge2–H10", "group": "H", "length_ang": 1.531, "bond_order": 0.94, "charge": -0.09, "angle_from_the_leaving_atom": 115}]}], "net_reaction": {"about": "That bond's reaction with the neutral reagent, between separate molecules in the continuum with no explicit water, each at 1 mol/L but for water, which is pure. Against eight measured equilibria, ωB97M-V's net reactions are 28 kJ/mol (109%) too favourable for the four in which HF replaces a borate's OH, and 6 (47%) off on average for the rest. Against the NBS tables (Wagman et al., J. Phys. Chem. Ref. Data 11, Suppl. 2, 1982), ωB97M-V in SMD hydrates a lone HF 14 kJ/mol (43%) too weakly, and a water 4 kJ/mol (16%) too strongly, which by itself makes the side with HF too high.", "smiles": "F + [OH][GeH2][GeH3] >> [H][H] + [OH][GeH]([F])[GeH3]", "free_energy_at_25_C_kJ_per_mol": {"ωB97M-V": -52.5, "PBE0-D3(BJ)": -44.2, "r²SCAN-D4": -58.4, "LC-ωPBE-D3(BJ)": -47.7, "CCSD(T)": -45.3, "ωB97M-V in C-PCM": -51.4}, "energy_without_thermal_terms_by_ωB97M-V_kJ_per_mol": -49.3}, "other_saddles_or_held_points": {"about": "These are the structures' own B3LYP-D4 energies, with no thermal terms, above the reactants' complex. None is on the paths above.", "list": [{"between": ["the reactants' complex", "intermediate 1"], "is_a_saddle": true, "energy_kJ_per_mol": 47.9, "changing_bonds_ang": ["O–H 1.53", "Ge–F 2.16", "O–H 1.54", "O–H 1.03", "O–H 1.30", "O–H 1.03", "O–H 1.14"]}, {"between": ["the products' complex", "intermediate 1"], "is_a_saddle": true, "energy_kJ_per_mol": 119.8, "changing_bonds_ang": ["Ge–H 1.81", "H–H 1.05", "O–H 1.18", "O–H 1.03", "O–H 1.52"]}]}, "starts_in_the_search": 9605, "series": ["Ge(GeH₃)–H, with H or OH on the centre, in which what changes is the number of OH groups on the centre", "GeH(GeH₃)(OH)–H with each etchant"], "structures_ang": {"the separate cluster": ["O 1.021 1.671 0.957", "Ge -0.526 0.808 0.470", "Ge 0.019 -1.160 -0.861", "H 1.632 1.067 1.407", "H -1.287 0.465 1.771", "H -1.271 1.908 -0.305", "H 0.928 -2.103 -0.048", "H -1.270 -1.915 -1.242", "H 0.755 -0.741 -2.148"], "the reactants' complex": ["O 1.137 0.734 1.340", "Ge -0.323 0.142 2.328", "Ge -2.069 -0.601 0.797", "H -0.679 1.396 3.143", "F 0.807 2.531 -0.172", "O 0.567 -1.245 -2.223", "O -0.463 1.300 -2.238", "O 2.214 -1.253 -0.061", "H 0.953 1.729 0.515", "H 0.255 -0.965 3.227", "H -2.538 0.576 -0.077", "H -3.263 -1.128 1.616", "H -1.536 -1.729 -0.104", "H 0.175 -0.335 -2.236", "H -0.169 -1.824 -1.971", "H -1.389 1.231 -1.958", "H 1.574 -0.011 0.829", "H -0.022 1.788 -1.507", "H 3.114 -1.064 -0.365", "H 1.656 -1.271 -0.883"], "saddle 1": ["O -0.053 -0.073 -1.990", "Ge 1.608 0.093 -1.197", "Ge 1.921 1.919 0.387", "H 0.917 -0.997 0.106", "F 2.173 1.114 -2.729", "O -0.842 -0.490 1.397", "O -2.264 -2.726 1.725", "O -2.016 0.961 -0.459", "H -1.855 1.909 -0.335", "H 2.595 -1.047 -1.510", "H 2.370 1.349 1.747", "H 2.970 2.925 -0.123", "H 0.573 2.643 0.569", "H -0.002 0.340 -2.868", "H 0.126 -0.774 0.697", "H -1.379 0.103 0.783", "H -1.368 -1.334 1.518", "H -2.221 -3.298 0.941", "H -1.929 -3.278 2.450", "H -1.323 0.661 -1.108"], "the products' complex": ["O 0.212 -1.341 1.880", "Ge 1.141 -1.858 0.442", "Ge 2.487 -0.087 -0.561", "H -3.320 -0.568 0.994", "F -0.178 -2.222 -0.777", "O -1.480 -0.135 -2.019", "O 0.009 1.364 1.883", "O -1.256 2.079 -0.418", "H 0.110 -0.352 1.900", "H 1.663 -3.268 0.751", "H 3.300 0.581 0.558", "H 1.534 0.921 -1.219", "H 3.420 -0.717 -1.607", "H -1.352 1.283 -1.000", "H -1.020 0.012 -2.860", "H -2.561 -0.532 1.026", "H -1.013 -0.890 -1.606", "H 0.906 1.728 1.820", "H -2.163 2.363 -0.229", "H -0.440 1.640 1.042"], "intermediate 1": ["O 2.565 -0.322 0.499", "Ge 1.089 0.718 -1.126", "Ge 0.019 -1.461 -1.293", "H 2.379 0.967 -1.919", "F -0.092 1.683 -2.264", "O -2.415 1.316 -0.880", "O 0.766 -0.474 2.509", "O -1.633 0.598 1.688", "H 1.957 -0.458 1.275", "H 0.881 1.624 0.090", "H -0.989 -1.451 -2.459", "H -0.718 -1.806 0.012", "H 1.093 -2.533 -1.560", "H -1.647 1.500 -1.464", "H -2.855 0.555 -1.290", "H -1.864 0.850 0.760", "H 2.871 -1.207 0.248", "H 0.544 -1.377 2.781", "H -1.866 1.372 2.222", "H -0.084 -0.094 2.171"]}, "run_times": ["search by a learned potential (OrbMol-v2) plus a model of solvation, 2 runs (11 to 20 atoms): 238 to 1,085 s each on 16 vCPUs (AMD EPYC).", "convergence of saddles, with the descents to their ends, by B3LYP-D4 in C-PCM water, in PySCF, 5 runs (20 atoms): 41 to 879 s each on 8 vCPUs (AMD EPYC, Intel Xeon).", "relaxation of the lowest candidates by B3LYP-D4 in C-PCM water, in PySCF, 3 runs (20 atoms): 288 to 355 s each on 8 vCPUs (AMD EPYC, Intel Xeon).", "vibrations by B3LYP-D4 in C-PCM water, in PySCF, 4 runs (20 atoms): 293 to 447 s each on 16 vCPUs (AMD EPYC).", "def2-TZVPD single points in PySCF, in four functionals in SMD water, and in ωB97M-V also in C-PCM and a vacuum, 11 runs (2 to 20 atoms): 5 to 412 s each on 4 vCPUs (AMD EPYC, Intel Xeon).", "search by a learned potential (OrbMol-v2) plus a model of solvation, 4 runs (2 to 9 atoms): 11 to 45 s each on 4 vCPUs (AMD EPYC).", "relaxation of the lowest candidates by B3LYP-D4 in C-PCM water, in PySCF, 5 runs (2 to 11 atoms): 12 to 117 s each on 4 vCPUs (AMD EPYC).", "vibrations by B3LYP-D4 in C-PCM water, in PySCF, 5 runs (2 to 11 atoms): 4 to 172 s each on 4 vCPUs (AMD EPYC)."]}